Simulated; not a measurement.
{"formula": "Cs3Ac3PuO8", "space_group": "R-3m", "property": "magnetic ground state among collinear orders", "method": {"name": "r²SCAN+U (U = 1 eV on Pu)", "program": "dft", "known_error": "Our tests don't give its error for the magnetic order of a compound of Np or Pu, and it can choose the wrong order, or give one to a crystal that really has none."}, "notes": ["The moments are spins alone, and a site's is that within a sphere whose radius is about 0.4 of its atom's shortest bond.", "The values with spin–orbit coupling rest on a further run, with no atom moved and the spins started along c. All the others leave it out. A small change in an actinide's spin doesn't show that the coupling matters little.", "The moments on plutonium are the spins alone, without the orbital moment, which opposes the spin and is usually as large or larger. The real moments on plutonium, and their order, may be quite different, or they may vanish."], "caution": "Some of these results are doubtful; see the notes after them.", "structure": {"cell": {"a": 7.625, "c": 20.914}, "sites": [["Cs", "9d", 0.5, 0, 0.5], ["Ac", "9e", 0.5, 0, 0], ["Pu", "3a", 0, 0, 0], ["O", "6c", 0, 0, 0.2758], ["O", "18h", 0.1514, 0.8486, 0.0527]], "relaxed_in": "r²SCAN+U (U = 1 eV on Pu)", "starting_structure": "a calculated one from the Alexandria database"}, "values": {"magnetic_order": "ferromagnetic", "kind_of_order_is_decided_in_this_method": false, "net_moment_μB_per_formula_unit": 4.0, "magnetisation_T": 0.13, "site_moments_μB": {"Pu": 3.59}, "with_spin_orbit": {"sizes_of_spin_moments_μB": {"Pu": 3.42}, "net_spin_moment_μB_per_formula_unit": 3.85}, "without_it_on_the_same_k_points": {"sizes_of_spin_moments_μB": {"Pu": 3.59}, "net_spin_moment_μB_per_formula_unit": 4.0}}, "ground_state": {"method": "r²SCAN+U", "program": "dft", "energy_above_hull_meV_per_atom": 29}, "notes_on_the_results": {"notes": ["The magnetic order is undecided, since the lowest states are too close to rank with confidence. One of them has opposed spins and no net moment, and the values are for another. The spins lie 7.6 Å or more apart and hardly couple, so they would be paramagnetic at all but the lowest temperatures.", "This is the lowest state found from four collinear starts. With the full k-points, and relaxed only where that promised a gain, the best other state, in which the share of Pu–Pu pairs that are opposed is none at 7.62 Å and all at 8.25 Å, lies within 0.1 meV per Pu of it. The gap depends on the order: in r²SCAN+U and on the same k-points, another state, with opposed spins and no net moment, has a gap that is 0.05 eV wider.", "The electrons with a U may settle in several states, and this is the lowest that a search found in this cell."]}}